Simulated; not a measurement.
{"material": "amorphous SiO₂/largely crystalline HfO₂ with an oxide layer of 75% Ti and 25% Ho", "family": "dipole layers between amorphous silica and largely crystalline hafnia", "design": {"dopant": "Ho", "codopant": "Ti", "share": 75}, "added_cations_1e14_per_cm2": {"Ho": 1.81, "Ti": 5.44}, "method": "Learned potentials made this structure. NEP89 quenched the two films, and PET-MAD relaxed them, and then, with every mass set to 25 u, melted the middle of the stack at 5000 K, held it at 3200 K for 4.5 ps, cooled it to 1400 K in 9 ps and then to 100 K, and relaxed it. r²SCAN in our DFT code at 500 eV (PAW, Γ point, dipole correction) then relaxed it for up to 12 steps, towards 0.12 eV/Å. Atoms tagged 0 stayed where the potentials put them, and those tagged 2 moved as one body. The undoped stacks' and crystalline oxides' values were calculated beforehand in our DFT code, with the same PAW files. A threshold shift is the vacuum step of a blank, which is the same stack with a layer of HfO₂, less this stack's. The learned potential is poor for open 4f shells, so it melted Y in place of Ho, and only the DFT relaxation tells the two apart. There Ho is trivalent, with its 4f electrons held in the core, so their levels are left out of the gap.", "check_against_measurements": "This method missed its check: for six elements, differences between mean shifts were 0.32 V off, where 0.25 was allowed and predicting no change gives 0.44. That supports a large change's direction, and not its size. The other quantities are unchecked. No measured shift was compared for Ho. Measured with Ti alone, in other stacks: about +0.25 V for 1 nm of its oxide (Maeng et al., Applied Physics Letters 96, 082905, 2010).", "limits": "There is no silicon channel, gate metal or fixed charge, and the layer was put at the interface by hand. The potentials have no explicit long-range electrostatics. PET-MAD's energies favour large dipoles more than r²SCAN's do, so it probably exaggerates differences between layers. The slab's free faces can set its gap. The melt's height is fixed by an assumed volume for each oxide, which the added thickness mostly repeats.", "note": "This is one small glass. Its step scatters from glass to glass by 0.6 to 1.2 V, depending on the layer, so only the mean of many is a prediction. A state's shares are as our DFT code divides it among the atoms, and another division would give other shares.", "caution": "Some of these results are doubtful; see the notes after them.", "zero_of_the_shifts": "The blank only adds HfO₂ to HfO₂, which should shift nothing, yet its vacuum step lies 0.26 ± 0.05 V from that of the stack with no layer, for an unknown cause. So the zero of these shifts is unsure by about that much, and those from the blank were mostly more negative than the measured ones. This layer's mean shift is negative from the blank and positive from the stack with no layer, so the calculation doesn't show which way it moves a threshold.", "threshold_shift_of_all_cells_V": {"mean": -0.212, "standard_error": 0.063, "cells": 127, "mean_from_the_stack_with_no_layer": 0.057}, "r2SCAN": {"vacuum_step_hafnia_less_silica_eV": -1.768, "slab_gap_eV": 3.225, "highest_filled_state_shares": {"O": 0.94, "Si": 0.0, "Hf": 0.05, "Ho": 0.0, "Ti": 0.0}, "lowest_empty_state_shares": {"O": 0.2, "Si": 0.0, "Hf": 0.05, "Ho": 0.0, "Ti": 0.75}, "threshold_shift_V": 0.34, "largest_force_left_eV_per_angstrom": 0.066, "dopants": {"Ho": {"effective_coordination_number": 5.8, "oxygen_bond_angstrom": 2.283, "share_of_its_oxygens_on_Si": 0.7, "share_of_its_oxygens_on_Hf": 0.4}, "Ti": {"effective_coordination_number": 4.43, "oxygen_bond_angstrom": 1.868, "share_of_its_oxygens_on_Si": 0.33, "share_of_its_oxygens_on_Hf": 0.54}}, "Si_O_Si_bridges": 40, "oxygens_on_one_Si": 16, "O_O_bonds": 0}, "structure_from_the_learned_potentials": {"cell_angstrom": [10.5, 10.5, 29.0], "elements": "O Si Si Si O O O Si O O O Si Si O Si O Si Si Si O Si O O Si O O O Si Si O O O O O Si O O Si O O Si O O O O Si O O Si O O O O Si O Si O O O Si Si O O Si O O O O O O O O O O O O O O O Hf O O O Hf O O O Hf O O Hf O Hf O O O O Hf O O O Hf O O Hf O O Hf Hf Hf O O O Hf O Hf O O O O O Hf Hf Hf Hf O O O Hf Hf O O Hf O O O Hf Hf Hf O Hf O O O O O Ho O Ti O Ti Ti Ho O Ti O O Ti O O Ti O O O O O O", "tags": "00111100000110111001000110100110001110100111110011010100111110001101111012212111111212121221211121122221122121122121221212122111122212221121222111111111111111111111111", "positions_angstrom": [[3.377, 3.662, 5.855], [4.443, 4.417, 6.839], [7.353, 6.754, 8.884], [0.986, 5.049, 15.837], [6.158, 3.814, 14.543], [2.362, 6.789, 12.472], [4.053, 10.207, 8.304], [3.452, 9.07, 7.301], [10.32, 10.194, 5.669], [0.429, 7.787, 6.952], [9.6, 4.135, 7.167], [2.024, 8.213, 13.215], [4.555, 0.275, 9.712], [0.727, 4.237, 5.212], [7.208, 8.498, 17.024], [3.292, 0.989, 10.382], [9.379, 8.491, 12.859], [1.226, 7.245, 8.3], [0.24, 4.218, 8.285], [1.811, 1.808, 12.357], [5.361, 7.169, 6.784], [0.87, 9.965, 8.124], [9.397, 2.346, 5.178], [9.479, 8.598, 9.805], [0.731, 1.446, 9.898], [4.699, 8.564, 6.397], [7.546, 3.234, 9.927], [9.644, 3.925, 5.58], [10.428, 0.563, 8.799], [2.438, 8.218, 14.778], [5.558, 9.446, 13.426], [4.219, 6.012, 6.716], [7.773, 5.666, 7.811], [6.551, 6.678, 5.792], [2.026, 1.905, 10.764], [5.832, 1.247, 9.54], [9.916, 4.162, 9.684], [0.819, 9.331, 6.624], [4.972, 4.15, 16.754], [2.749, 7.837, 8.139], [1.814, 3.294, 6.058], [8.357, 8.001, 8.829], [3.893, 0.623, 14.367], [0.477, 8.586, 13.077], [4.9, 7.45, 12.108], [3.808, 6.201, 12.002], [6.019, 4.172, 6.446], [0.948, 5.666, 8.397], [4.585, 9.08, 12.183], [5.029, 9.628, 10.752], [9.992, 1.498, 7.546], [8.64, 9.86, 13.347], [1.41, 1.772, 5.648], [3.884, 4.072, 9.97], [2.364, 9.515, 6.173], [7.235, 5.285, 6.302], [4.402, 5.177, 13.062], [2.444, 3.42, 10.34], [0.437, 7.899, 9.588], [8.491, 4.449, 10.472], [6.374, 2.366, 10.601], [4.112, 3.984, 8.364], [5.928, 7.349, 8.311], [10.37, 1.303, 5.964], [7.629, 5.881, 10.234], [8.748, 4.414, 12.038], [1.483, 3.366, 7.656], [9.04, 8.339, 11.302], [10.172, 5.999, 15.755], [9.327, 10.211, 9.582], [3.794, 5.616, 10.498], [8.346, 4.826, 5.185], [10.287, 6.284, 18.37], [3.335, 5.335, 22.004], [10.334, 0.084, 22.001], [9.212, 3.891, 19.609], [6.834, 7.862, 21.814], [3.3, 3.272, 14.635], [2.417, 5.744, 15.83], [3.365, 7.812, 19.673], [7.198, 4.718, 18.164], [5.234, 3.798, 19.53], [5.12, 6.567, 20.131], [10.335, 3.861, 23.39], [8.474, 1.405, 20.211], [8.583, 2.567, 23.762], [0.716, 3.996, 17.145], [1.584, 1.198, 22.284], [5.314, 1.164, 16.736], [5.084, 7.82, 23.77], [3.335, 3.859, 23.387], [8.489, 9.243, 19.993], [5.086, 1.196, 22.284], [2.318, 4.246, 19.54], [2.728, 9.538, 18.756], [0.124, 9.664, 18.87], [3.333, 2.608, 21.801], [8.752, 0.303, 18.666], [4.946, 1.204, 20.007], [1.588, 5.007, 23.821], [3.334, 0.081, 21.998], [8.584, 6.453, 22.301], [1.584, 2.567, 23.755], [6.758, 8.913, 15.564], [10.27, 2.425, 15.852], [8.585, 10.264, 23.818], [10.335, 5.337, 22.009], [5.284, 5.413, 18.31], [10.333, 9.116, 23.397], [4.586, 0.035, 18.308], [3.676, 6.813, 17.929], [5.084, 2.566, 23.756], [10.327, 2.612, 21.803], [8.551, 5.92, 17.066], [5.085, 5.006, 23.82], [10.098, 7.858, 19.69], [10.325, 7.864, 21.815], [8.582, 7.821, 23.776], [1.624, 1.385, 20.128], [6.833, 2.61, 21.802], [3.047, 1.478, 18.073], [8.584, 1.2, 22.287], [7.402, 3.127, 19.641], [5.087, 6.448, 22.298], [6.836, 3.859, 23.389], [4.353, 9.238, 16.541], [6.929, 9.757, 18.061], [9.193, 2.086, 14.119], [6.832, 8.129, 19.808], [3.334, 9.115, 23.393], [6.836, 5.335, 22.006], [1.586, 10.262, 23.815], [0.446, 4.582, 19.087], [5.083, 10.262, 23.816], [1.582, 7.82, 23.768], [8.586, 5.008, 23.822], [6.582, 2.831, 16.281], [3.489, 2.679, 19.715], [6.835, 9.114, 23.396], [10.34, 1.323, 17.662], [1.585, 6.45, 22.298], [6.835, 0.082, 22.001], [3.332, 7.86, 21.813], [8.422, 6.742, 20.171], [1.512, 6.994, 20.152], [8.547, 3.682, 16.109], [8.924, 4.874, 14.063], [8.742, 8.053, 17.272], [4.536, 4.561, 14.805], [7.49, 6.09, 15.467], [3.477, 7.431, 16.066], [7.923, 1.051, 13.413], [6.535, 7.423, 13.965], [6.824, 1.167, 14.884], [5.255, 10.432, 15.261], [2.996, 9.283, 12.442], [4.816, 6.623, 15.26], [2.501, 1.764, 14.067], [0.563, 3.965, 14.674], [6.949, 1.669, 11.962], [1.446, 0.518, 18.594], [7.512, 1.961, 17.996], [1.253, 1.263, 15.238], [6.499, 7.219, 17.861], [5.075, 3.345, 10.804], [8.683, 7.188, 13.499], [5.031, 9.056, 19.702]]}, "structure_after_r2SCAN": {"cell_angstrom": [10.5, 10.5, 29.0], "elements": "O Si Si Si O O O Si O O O Si Si O Si O Si Si Si O Si O O Si O O O Si Si O O O O O Si O O Si O O Si O O O O Si O O Si O O O O Si O Si O O O Si Si O O Si O O O O O O O O O O O O O O O Hf O O O Hf O O O Hf O O Hf O Hf O O O O Hf O O O Hf O O Hf O O Hf Hf Hf O O O Hf O Hf O O O O O Hf Hf Hf Hf O O O Hf Hf O O Hf O O O Hf Hf Hf O Hf O O O O O Ho O Ti O Ti Ti Ho O Ti O O Ti O O Ti O O O O O O", "tags": "00111100000110111001000110100110001110100111110011010100111110001101111012212111111212121221211121122221122121122121221212122111122212221121222111111111111111111111111", "positions_angstrom": [[3.377, 3.662, 5.855], [4.443, 4.417, 6.839], [7.347, 6.739, 8.889], [0.523, 4.976, 15.9], [5.97, 3.63, 14.48], [2.105, 6.651, 12.449], [4.053, 10.207, 8.304], [3.452, 9.07, 7.301], [10.32, 10.194, 5.669], [0.429, 7.787, 6.952], [9.6, 4.135, 7.167], [1.744, 8.077, 13.18], [4.474, 0.222, 9.759], [0.727, 4.237, 5.212], [6.773, 8.363, 17.093], [3.221, 0.947, 10.442], [9.088, 8.321, 12.858], [1.226, 7.245, 8.3], [0.24, 4.218, 8.285], [1.669, 1.823, 12.371], [5.361, 7.169, 6.784], [0.87, 9.965, 8.124], [9.397, 2.346, 5.178], [9.463, 8.577, 9.802], [0.694, 1.456, 9.9], [4.699, 8.564, 6.397], [7.514, 3.16, 9.957], [9.644, 3.925, 5.58], [10.428, 0.563, 8.799], [2.238, 8.119, 14.715], [5.192, 9.389, 13.477], [4.219, 6.012, 6.716], [7.773, 5.666, 7.811], [6.551, 6.678, 5.792], [1.968, 1.896, 10.789], [5.768, 1.174, 9.626], [9.886, 4.149, 9.676], [0.819, 9.331, 6.624], [4.769, 3.99, 16.707], [2.749, 7.837, 8.139], [1.814, 3.294, 6.058], [8.365, 7.973, 8.806], [3.464, 0.518, 14.437], [0.178, 8.404, 13.181], [4.636, 7.368, 12.191], [3.576, 6.106, 12.001], [6.019, 4.172, 6.446], [0.948, 5.666, 8.397], [4.288, 8.994, 12.192], [4.843, 9.524, 10.791], [9.992, 1.498, 7.546], [8.278, 9.652, 13.375], [1.41, 1.772, 5.648], [3.838, 4.062, 9.956], [2.364, 9.515, 6.173], [7.235, 5.285, 6.302], [4.165, 5.029, 13.012], [2.415, 3.388, 10.341], [0.431, 7.894, 9.596], [8.458, 4.397, 10.475], [6.305, 2.342, 10.626], [4.112, 3.984, 8.364], [5.928, 7.349, 8.311], [10.37, 1.303, 5.964], [7.601, 5.834, 10.226], [8.666, 4.327, 12.05], [1.483, 3.366, 7.656], [8.948, 8.282, 11.273], [9.699, 5.897, 15.76], [9.339, 10.191, 9.59], [3.671, 5.602, 10.473], [8.346, 4.826, 5.185], [9.819, 6.182, 18.372], [2.909, 5.122, 22.048], [9.908, -0.129, 22.045], [8.902, 3.697, 19.614], [6.408, 7.649, 21.858], [3.038, 3.235, 14.716], [1.907, 5.754, 15.924], [2.949, 7.567, 19.693], [6.84, 4.642, 18.347], [4.833, 3.552, 19.513], [4.704, 6.339, 20.179], [9.909, 3.648, 23.434], [8.054, 1.221, 20.246], [8.157, 2.354, 23.806], [0.3, 3.946, 17.223], [1.158, 0.984, 22.328], [4.931, 0.976, 16.793], [4.658, 7.606, 23.814], [2.909, 3.646, 23.431], [8.047, 9.067, 20.047], [4.66, 0.983, 22.328], [1.939, 4.01, 19.538], [2.293, 9.299, 18.804], [-0.307, 9.501, 18.969], [2.907, 2.395, 21.845], [8.337, 0.122, 18.709], [4.516, 0.968, 20.067], [1.162, 4.794, 23.865], [2.908, -0.132, 22.042], [8.159, 6.24, 22.345], [1.158, 2.354, 23.799], [6.361, 8.805, 15.63], [9.912, 2.327, 15.964], [8.159, 10.051, 23.862], [9.909, 5.124, 22.053], [4.896, 5.196, 18.349], [9.908, 8.903, 23.441], [4.171, -0.182, 18.356], [3.326, 6.61, 17.962], [4.659, 2.353, 23.8], [9.901, 2.399, 21.847], [8.116, 5.771, 17.094], [4.659, 4.793, 23.864], [9.644, 7.692, 19.738], [9.9, 7.65, 21.859], [8.156, 7.608, 23.82], [1.232, 1.159, 20.18], [6.407, 2.397, 21.846], [2.639, 1.257, 18.116], [8.158, 0.987, 22.331], [7.055, 2.978, 19.668], [4.661, 6.235, 22.342], [6.41, 3.646, 23.433], [3.958, 9.062, 16.59], [6.463, 9.603, 18.145], [8.796, 1.904, 14.283], [6.403, 7.936, 19.86], [2.909, 8.902, 23.437], [6.411, 5.122, 22.05], [1.16, 10.049, 23.859], [0.089, 4.561, 19.197], [4.658, 10.049, 23.86], [1.156, 7.607, 23.812], [8.161, 4.795, 23.866], [6.257, 2.592, 16.255], [3.083, 2.449, 19.757], [6.409, 8.901, 23.44], [9.944, 1.122, 17.69], [1.159, 6.236, 22.342], [6.41, -0.131, 22.045], [2.906, 7.647, 21.857], [8.001, 6.56, 20.229], [1.059, 6.652, 20.169], [8.155, 3.598, 16.206], [8.51, 4.732, 14.091], [8.313, 7.962, 17.344], [4.384, 4.432, 14.745], [7.078, 5.992, 15.471], [3.104, 7.249, 16.062], [7.589, 0.87, 13.484], [6.23, 7.384, 14.016], [6.406, 0.975, 14.897], [4.822, 10.275, 15.311], [2.68, 9.155, 12.362], [4.454, 6.445, 15.242], [2.179, 1.759, 14.138], [0.16, 3.87, 14.741], [6.79, 1.641, 12.026], [1.035, 0.306, 18.641], [7.147, 1.822, 18.014], [0.907, 1.246, 15.286], [6.083, 7.06, 17.886], [5.038, 3.358, 10.795], [8.312, 7.021, 13.421], [4.584, 8.82, 19.745]]}, "notes_on_the_results": {"known_limit": "Where our DFT code holds a lanthanide's 4f shell in the core, it uses pslibrary's PAW files with an added f projector. That projector was set by agreement with VASP, so a repeat in VASP isn't wholly independent. "}, "run_times": ["melt and quench of 2 cells with the learned potential PET-MAD, 64 runs (167 atoms): 1,998 to 6,622 s each on 4 vCPUs (AMD EPYC, Intel Xeon).", "r²SCAN relaxation in our DFT code, 128 runs (167 atoms): 124 to 1,223 s each on 16 vCPUs (AMD EPYC, Intel Xeon).", "HSE06 single point in our DFT code, 4 runs (167 atoms): 518 to 1,206 s each on 16 vCPUs (AMD EPYC, Intel Xeon)."]}